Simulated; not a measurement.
{"formula": "CoTe", "space_group": "P4/nmm", "property": "band gap", "method": {"name": "HSE06, without phonons or spin–orbit coupling", "program": "dft", "known_error": "In our tests HSE06 left no gap in two magnets that are measured to have one of about 1 eV or more."}, "notes": ["The calculation keeps the crystal's symmetry, so it could miss a gap that needs orbitals or charges to order, or atoms to pair.", "The remaining notes are on the crystal's structure and ground state.", "r²SCAN+rVV10 can give a metal moments that are too large, or that the real one lacks, and can choose the wrong order.", "r²SCAN puts the magnetic metals Cr, Fe and Co too low in energy beside many of their compounds, so this crystal's energy above the hull may be too high."], "caution": "The crystal's structure or ground state is in some doubt; see the notes after the results.", "structure": {"origin_choice": 2, "cell": {"a": 3.811, "c": 6.054}, "sites": [["Co", "2a", 0.75, 0.25, 0], ["Te", "2c", 0.25, 0.25, 0.2713]], "relaxed_in": "r²SCAN+rVV10", "starting_structure": "a calculated one from the Open Quantum Materials Database"}, "values": {"band_gap_eV": 0.0}, "ground_state": {"method": "r²SCAN+rVV10", "program": "dft", "energy_above_hull_meV_per_atom": 149, "band_gap_eV": 0.0, "band_gap_with_spin_orbit_eV": 0.0, "magnetic_order": "antiferromagnetic"}, "notes_on_the_results": {"notes": ["The remaining notes are on the crystal's structure and ground state.", "Another structure of this formula, one from the Materials Project in space group P6_3/mmc, lies 66 meV per atom below the crystal.", "In its magnetic order, a distortion strains the crystal by up to 0.9%, which is averaged out in the structure that is given."]}, "run_times": {"this_property": ["HSE06 single point with band energies, 2 runs (8 atoms, 75 k-points, bands at 13 k-points, spin-polarised): 39 to 68 s each on 16 vCPUs (Intel Xeon).", "PBEsol+U single point, 4 runs (8 atoms, 16 k-points, spin-polarised): 6 to 14 s each on 4 vCPUs (Intel Xeon), summing to 41 s.", "PBEsol+U search for the lowest filling of the orbitals (8 atoms, 16 k-points, spin-polarised, light settings): 64 s on 4 vCPUs (Intel Xeon).", "Together these used 36 vCPU-minutes."]}}